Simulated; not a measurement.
{"formula": "BaSmCuTeSe2", "space_group": "Cmcm", "property": "effective masses", "method": {"name": "r²SCAN+rVV10 without spin–orbit coupling or phonons, as the bare bands' conductivity masses, averaged over each edge's carriers at 300 K", "program": "Our DFT code and BoltzTraP2 26.3.1", "known_error": "We have no test with 4f electrons in the core, and in our tests against HSE06 with spin–orbit coupling, r²SCAN's mean masses were 8% off for the electrons of 12 semiconductors and 13% off for the holes of nine, which were mostly too light."}, "notes": ["A carrier's mass is the harmonic mean over directions.", "The distance to the next band is the least at one k-point, among the states within 0.1 eV of the edge.", "Spin–orbit coupling on its heavy atoms can change the masses markedly.", "Real 4f levels, which are left out, can lie within the gap, and then take the place of a band edge.", "Coordinates of k are in the reciprocal axes of the conventional cell.", "The remaining notes are on the crystal's structure and ground state.", "Sm is calculated as trivalent, with its 4f electrons held in the core, so their moment and levels are left out. Its PAW file is pslibrary's, regenerated with an added f projector that was set by agreement with VASP.", "Sm's empty 4f level may really lie below the conduction band, and narrow the gap.", "r²SCAN+rVV10 puts Cu's and Ag's filled d levels too high, so such a compound's gap is typically 0.6 to 1.1 eV too narrow, and can close.", "The ground state's values with spin–orbit coupling are our DFT code's without it, plus the changes that VASP finds in r²SCAN, since our DFT code can't add it with our PAW files that hold 4f electrons in the core."], "structure": {"cell": {"a": 4.251, "b": 14.401, "c": 11.295}, "sites": [["Ba", "4c", 0, 0.2318, 0.25], ["Sm", "4a", 0, 0, 0], ["Cu", "4c", 0, 0.5281, 0.25], ["Te", "4c", 0, 0.9183, 0.25], ["Se", "8f", 0, 0.3719, 0.5721]], "relaxed_in": "r²SCAN+rVV10", "starting_structure": "a calculated one from the Open Quantum Materials Database"}, "values": {"electron_mass_mₑ": 0.6, "electron_masses_by_direction_mₑ": {"along a": 0.32, "along c": 0.88, "along b": 1.3}, "electron_density_of_states_mass_mₑ": 0.73, "effective_density_of_conduction_states_at_300_K_per_cm3": 1.6e+19, "conduction_bottom_at": "zone-boundary point k = (0, 1, 0)", "distance_to_the_next_conduction_band_eV": 0.37, "hole_mass_mₑ": 0.53, "hole_masses_by_direction_mₑ": {"along a": 0.24, "along c": 0.87, "along b": 2.2}, "hole_density_of_states_mass_mₑ": 0.7, "effective_density_of_valence_states_at_300_K_per_cm3": 1.5e+19, "valence_top_at": "Γ", "distance_to_the_next_valence_band_eV": 0.08}, "ground_state": {"method": "r²SCAN+rVV10", "program": "our DFT code", "energy_above_hull_meV_per_atom": 30, "magnetic_order_without_4f_moments": "none"}, "run_times": {"this_property": ["Our DFT code, r²SCAN+rVV10 single point with band energies, 5 runs (12 atoms, 24 k-points): from 6 s (bands at 40 k-points) to 45 s (bands at 320 k-points) on 16 vCPUs, summing to 95 s.", "Our DFT code, r²SCAN+rVV10 single point with band energies (12 atoms, 24 k-points, bands at 9 k-points): 8 s on 4 vCPUs (AMD EPYC).", "BoltzTraP2, band interpolation and Boltzmann transport (12 atoms, 6 bands, 328 irreducible k-points): 16 s on 4 vCPUs (AMD EPYC).", "Together these used 27 vCPU-minutes."]}}